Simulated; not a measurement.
{"step": "N2H4* + F* → NH2NH* + HF*", "face": "Mo(111)", "about": "Part of a network of reactions for the thermal atomic layer deposition of Mo on itself. The slab was cut from the crystal at rev-vdW-DF2's lattice (a = 3.149 Å), and is 9.7 Å thick, with its lowest 50% of atoms held. In rev-vdW-DF2 its surface energy is 8% above that of the lowest face that was tried, (110). In rev-vdW-DF2's tests of this slab with Cl, CO and an adatom, a finer k-mesh than the energies' moved an energy of adsorption by up to 0.03 eV (1.5%), a wider cell (where the site was the same) by 0.010 eV (0.6%), and more held layers by 0.06 eV (3.7%), where the percentages are of those energies' mean size.", "method": "Plane-wave PAW DFT in our DFT code. rev-vdW-DF2 made the structures and vibrations, from starts that learned potentials proposed, and r²SCAN+rVV10, optB88-vdW and RPBE are single points on those structures. optB88-vdW is close kin to rev-vdW-DF2, so their agreement shows little, and RPBE has no dispersion, so it binds large fragments too weakly. A star marks what is adsorbed. Each fragment is alone in its cell on a clean face, where a film that grows is crowded and rough. Energies are electronic, with no zero-point energy unless they say so. The slab is Mo84, with its lowest 42 atoms held, in a cell of 1.20 nm² by 25 Å, with a dipole correction. Its k-mesh is 2×2 shifted for structures and 3×3 shifted for energies, which are extrapolated from a Gaussian smearing of 0.2 eV. Each energy had a search for lower electronic states. rev-vdW-DF2's also tested for a magnet, and the other methods have spin only where it found one. Wavenumbers are with the slab held still, so by the reduced mass the stretch of a bond to one of its atoms is too low, by up to about half where that atom is much the lighter. Reactants and products are each at their lowest found, and apart, from runs that aren't among those timed here. Atoms count as bonded within 1.22 times the sum of their covalent radii plus 0.1 Å, and hollows of different stacking aren't told apart.", "search": "The learned potential PET-MAD began 18 scans and 40 guesses with the bonds half made, and refined the lowest, which it also tried at 24 other places. Another learned potential climbed from 32 copies of the lowest tops. DFT tried 2 of the lowest paths, and a lower one may exist. Moves between sites and conformers are taken to be faster than the step. One calculator jumped between all these structures, which is the likely cause of any warning on its trajectory's energy.", "known_errors": ["Against 15 barriers of small molecules on Ru, Rh, Ir and NiAl, derived from measurements (three are those of functionals that match molecular beams, one of them RPBE), the mean absolute error was 0.41 eV (46% of the mean size) in rev-vdW-DF2, 0.50 (55%) in r²SCAN+rVV10, 0.35 (39%) in optB88-vdW and 0.16 (18%) in RPBE. On average rev-vdW-DF2 put the 7 from the gas 0.56 eV (77%) too low, the 5 splittings on the surface 0.29 eV (31%) too low and the 3 recombinations 0.28 eV (22%) too high. In rev-vdW-DF2, 29 differences between them of over 0.2 eV (0.87 on average) were 58% off, and 86% had the right sign. So rev-vdW-DF2 missed our pass mark (0.2 eV and 25%, with differences under 50% off and 85% right in sign). RPBE met it. Trends between faces are barely tested. No measured case had a halogen, a precursor or a large ligand, or was on Mo or a silicide.", "A random 162 steps were searched again on PET-MAD alone, about three times as hard and from another seed. In rev-vdW-DF2 its top was over 0.1 eV lower (about 14% of a typical barrier) in 24, and that much higher in 11. Only 10 of the lower ones were converged saddles that lead to the products, and those were at most 0.5 eV lower.", "As a test of the program alone, VASP made r²SCAN+rVV10 single points on the same structures for 1099 steps of smaller fragments without spin. Its barriers differed from our DFT code's by a mean 0.004 eV (0.6% of their mean size), and by at most 0.03."], "outcome": "The top is a saddle that was converged on DFT's forces, with a negative curvature along its mode. DFT relaxations from its two sides gave the structures before and after it. Those could stop at 0.05 eV/Å, so either may be a shelf and no true minimum.", "top_above_the_reactants_eV": {"rev-vdW-DF2": 0.56, "r²SCAN+rVV10": 0.5, "optB88-vdW": 0.61, "RPBE": 0.73, "range": "0.23 eV, 38% of their mean size (0.11 eV without RPBE)"}, "reaction_energy_eV": {"rev-vdW-DF2": 0.36, "r²SCAN+rVV10": 0.31, "optB88-vdW": 0.43, "RPBE": 0.49, "range": "0.18 eV, 45% of their mean size (0.12 eV without RPBE)", "signs": "agree"}, "rates": {"about": "By transition-state theory, at kT/h over the highest in free energy of the top and the two sides, with no tunnelling, diffusion or count of equivalent paths. Where two fragments meet, a constant is per site, and is to be multiplied by both coverages. The adsorbate's atoms vibrate harmonically on a rigid slab, with imaginary modes and those under 50 cm⁻¹ raised to that, which understates the entropy of what is loosely bound.", "°C": [200, 300, 400], "forward": {"rev-vdW-DF2_zero_point_change_to_the_top_eV": -0.1, "rev-vdW-DF2_prefactor_over_the_top_at_300_°C_per_s": "2.5e+12", "log10_rate_constant_per_s": {"rev-vdW-DF2": [7.4, 8.4, 9.0], "r²SCAN+rVV10": [8.0, 8.8, 9.4], "optB88-vdW": [6.8, 7.9, 8.6], "RPBE": [5.7, 6.9, 7.7], "range": [2.3, 1.9, 1.7], "range_without_RPBE": [1.2, 0.9, 0.8]}}, "backward": {"rev-vdW-DF2_zero_point_change_to_the_top_eV": 0.01, "rev-vdW-DF2_prefactor_over_the_top_at_300_°C_per_s": "1.7e+12", "log10_rate_constant_per_s": {"rev-vdW-DF2": [10.0, 10.4, 10.7], "r²SCAN+rVV10": [10.1, 10.4, 10.7], "optB88-vdW": [10.2, 10.5, 10.8], "RPBE": [9.6, 10.1, 10.4], "range": [0.6, 0.4, 0.4], "range_without_RPBE": [0.2, 0.1, 0.1]}}}, "in_rev-vdW-DF2": {"apart": {"N2H4*": "N to 1 Mo (×2)", "F*": "F to 1 Mo", "HF*": "F to 1 Mo", "NH2NH*": "N to 2 Mo; N to 1 Mo"}, "along_the_path": {"before": {"eV_against_the_top_on_the_structures_mesh": -0.86, "parting_N1–H2_Å": 1.04, "forming_H2–F7_Å": 1.71, "bonded": "N to 1 Mo (×2); F to 1 Mo"}, "top": {"eV_against_the_top_on_the_structures_mesh": 0.0, "parting_N1–H2_Å": 1.99, "forming_H2–F7_Å": 0.99, "bonded": "N to 2 Mo; N to 1 Mo; F to 1 Mo"}, "after": {"eV_against_the_top_on_the_structures_mesh": -0.31, "parting_N1–H2_Å": 3.39, "forming_H2–F7_Å": 1.0, "bonded": "N to 2 Mo; N to 1 Mo; F to 1 Mo"}}, "at_the_top": {"bonds_to_the_slab_Å": {"N1–Mo(s)": [2.2, 2.23], "N4–Mo(s)": [2.32], "F7–Mo(s)": [2.38]}, "own_bonds_Å": {"N1–H3": 1.03, "N1–N4": 1.48, "N4–H5": 1.03, "N4–H6": 1.03, "H2–F7": 0.99}, "bader_charge_e": -0.67, "bader_charges_e": {"N1": -0.87, "H2": 0.62, "H3": 0.36, "N4": -0.76, "H5": 0.36, "H6": 0.36, "F7": -0.74}, "work_function_eV": {"clean": 4.27, "with_it": 3.76}, "d_band_centre_of_the_bonded_atoms_when_clean_eV": -0.12, "largest_move_of_a_slab_atom_Å": 0.18, "wavenumbers_cm-1": "403i 98 131 173 179 219 306 349 445 494 681 800 874 1072 1167 1313 1523 2831 3184 3317 3333", "structure_Å": "N1 0.00 0.00 1.36; H2 -1.83 -0.72 1.62; H3 -0.40 0.45 2.19; N4 0.66 -1.25 1.77; H5 1.69 -1.10 1.74; H6 0.40 -1.50 2.74; F7 -2.62 -0.53 2.19; Mo(s) -0.79 -0.33 -0.66; Mo(s) 0.98 1.52 0.06; Mo(s) 0.17 -2.77 0.08; Mo(s) -3.44 0.16 0.07"}}, "notes_on_the_results": {"doubts": ["The minimum just before the top, with the reactants side by side, lies 0.29 eV below them apart, so the barrier from there is that much higher."]}, "run_times": ["a search for a fragment's poses with the learned potential PET-MAD (90 atoms): 214 s on 16 vCPUs (Intel Xeon).", "a search for a step's saddles with the learned potential PET-MAD (91 atoms): 2,326 s on 16 vCPUs (Intel Xeon).", "rev-vdW-DF2 search for a saddle and its ends in our DFT code, with the learned potential PET-MAD choosing the steps (91 atoms): 675 s on 16 vCPUs (AMD EPYC).", "rev-vdW-DF2 relaxation of a slab in our DFT code (84 atoms): 71 s on 16 vCPUs (Intel Xeon).", "rev-vdW-DF2 single point on a slab in our DFT code, with a search for lower electronic states, 3 runs (84 to 91 atoms): 55 to 929 s each on 16 vCPUs (AMD EPYC, Intel Xeon).", "r²SCAN+rVV10 single point on a slab in our DFT code, with a search for lower electronic states, 2 runs (84 to 91 atoms): 183 to 262 s each on 16 vCPUs (AMD EPYC).", "optB88-vdW single point on a slab in our DFT code, with a search for lower electronic states, 2 runs (84 to 91 atoms): 81 to 132 s each on 16 vCPUs (Intel Xeon).", "RPBE single point on a slab in our DFT code, with a search for lower electronic states, 2 runs (84 to 91 atoms): 113 to 168 s each on 16 vCPUs (Intel Xeon).", "searches for saddles and their ends with a learned potential, and not DFT (91 atoms): 34 s on one shared H100.", "rev-vdW-DF2 force constants of an adsorbate by finite differences in our DFT code, 2 runs (91 atoms): 440 to 668 s each on 16 vCPUs (Intel Xeon)."]}